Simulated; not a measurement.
{"conductor": "Cu (fcc)", "boundary": "Σ21 (541)[-111] symmetric tilt boundary", "disorientation_deg": 21.8, "series": ["The resistance of grain boundaries in Cu (fcc): symmetric tilt about [-111]", "The resistance of the Σ21 (541)[-111] symmetric tilt boundary in cubic conductors"], "method": "Landauer transmission at zero bias between two semi-infinite perfect crystals, from plane-wave PAW DFT in our DFT code, in r²SCAN, PBEsol and LAK (the meta-GGA of Lebeda, Aschebrock and Kümmel), all on one structure. The junction's potential comes from a slab of 174 atoms, with about 15 Å or more of each crystal, k-points that span 38 Å or more, a Gaussian smearing of 0.1 eV and no search for lower electronic states. The program then solved that slab again with Fermi–Dirac occupations at 300 K, on k-points that it chose for an error of 1% in the resistance (164 inequivalent ones in r²SCAN, where the table of runs counts the first run's). Each crystal's potential comes from a bulk run of its own. The plane waves fade out smoothly around 450 eV in r²SCAN, 360 eV in PBEsol and 570 eV in LAK. The conductance per area, G, is averaged over the electrons' energies at 300 K, with the atoms at rest, and is summed over 1,302 inequivalent k-points in r²SCAN, which the program refined. With G₁ and G₂ the perfect crystals' ballistic conductances, the specific resistance is 1/G − (1/G₁ + 1/G₂)/2, a formula that takes the arriving electrons' directions to be randomised. 1 fΩ m² is 10⁻¹⁵ Ω m².", "structure_found_by": "The clean boundary is flat, ordered and at 0 K. 616 trials on interatomic potentials, ranked by the learned potential PET-MAD, proposed its forms. r²SCAN relaxed the best in a periodic bicrystal, whose boundaries are about 12 Å apart, and this is the lowest that ended soundly, or the simplest that ties with it. It was then set between two perfect crystals at r²SCAN's lattice, which were held at the offset of that bicrystal's grains, and r²SCAN relaxed the 18 Å between them again, in a slab with about 7 Å or more of each.", "tests": "On 15 ordered grain boundaries in 11 conductors, 25 Å of each crystal in the slab changed the resistance by at most 0.5%. Relaxing a region about 10 Å thicker around each of those boundaries changed its resistance by at most 2%. As a second code, SIESTA with TBtrans repeated 200 of our smaller ordered boundaries in PBEsol, on the same structures and by the same formula. Of those, 95 had a guest, and 183 were drawn at random. It gave no result on 2 more. Our DFT code's whole resistance differed from SIESTA's by a median 1.3%, and by at most 20%.", "lab_check": "This method missed its lab check. As a share of what measured polycrystals show for each boundary crossed, which is itself uncertain by up to twofold, the median resistance of clean coincidence boundaries was about 90% in Al, 20% in Cu and 20% in Ni. Against less certain measurements it was about 50% in Au and 80% in Mo. Aluminium's coherent twin resisted 9 times as much as in its one measurement, in each of two programs. Earlier studies by this method missed too, as real boundaries in bulk metals resisted more than the calculated ones.", "results": {"r²SCAN": {"specific_resistance_fOhm_m2": 0.115, "conductance_per_fOhm_m2": 1.026, "perfect_crystal's_ballistic_conductance_per_fOhm_m2": 1.16, "percent_of_channels_reflected": 11.8, "program's_estimate_of_the_k_sum's_error_in_the_conductance_percent": 0.4}, "PBEsol": {"specific_resistance_fOhm_m2": 0.114, "conductance_per_fOhm_m2": 1.027, "perfect_crystal's_ballistic_conductance_per_fOhm_m2": 1.16, "percent_of_channels_reflected": 11.7, "program's_estimate_of_the_k_sum's_error_in_the_conductance_percent": 0.3}, "LAK": {"specific_resistance_fOhm_m2": 0.118, "conductance_per_fOhm_m2": 1.021, "perfect_crystal's_ballistic_conductance_per_fOhm_m2": 1.16, "percent_of_channels_reflected": 12.0, "program's_estimate_of_the_k_sum's_error_in_the_conductance_percent": 0.4}}, "range_across_methods_as_percent_of_their_mean": 3.2, "resistivity_that_one_such_boundary_across_a_line_every_10_nm_would_add_uOhm_cm": {"r²SCAN": 1.15, "PBEsol": 1.14, "LAK": 1.18}, "the_boundary": {"about": "In r²SCAN, for the clean boundary in the periodic bicrystal. A bond joins atoms within 3.05 Å. An atom is disturbed if its neighbours lie, as a root mean square, over a tenth of the shortest bond from their places in either grain.", "lattice_constants_A": [3.576, 3.576, 3.576], "energy_J_m2": 0.861, "excess_volume_A3_per_A2": 0.26, "repeat's_area_A2": 41.4, "the_boundary's_plane_is": "a mirror", "disturbed_atoms_per_nm2": 38.6, "net_bonds_missing_per_nm2": 9.7, "shortest_distances_A": {"bicrystal": {"Cu–Cu": 2.25}, "bulk": {"Cu–Cu": 2.53}}}, "its_electrons": {"method": "r²SCAN", "percent_reflected_at_0.15_eV_below_the_Fermi_level_at_it_and_0.15_eV_above": [10, 12, 13], "least_and_most_Bader_charge_e": {"between_the_crystals": {"Cu": [-0.05, 0.05]}, "in_the_lower_crystal": {"Cu": 0.0}}}, "structure": {"repeat_in_the_plane_A": [[6.1932, 0.0, 0.0], [0.0, 6.6894, 0.0]], "lower_crystal": {"fills_the_heights_below_A": 2.89, "vectors_A": [[-6.1932, 0.0, 0.0], [0.0, -6.6894, 0.0], [-2.0644, 1.4335, 0.2759]], "atoms_A": [["Cu", 0.0, 0.0, 6.063]]}, "atoms_between_A": [["Cu", 4.126, 4.301, 3.025], ["Cu", 2.059, 5.731, 3.302], ["Cu", -0.001, 0.478, 3.583], ["Cu", 4.134, 1.914, 3.852], ["Cu", 2.063, 3.341, 4.137], ["Cu", -0.009, 4.775, 4.413], ["Cu", 4.12, 6.21, 4.68], ["Cu", 2.067, 0.955, 4.95], ["Cu", 0.012, 2.392, 5.252], ["Cu", 4.122, 3.821, 5.509], ["Cu", 2.044, 5.243, 5.783], ["Cu", -0.009, 0.002, 6.066], ["Cu", 4.149, 1.446, 6.315], ["Cu", 2.075, 2.86, 6.642], ["Cu", 6.17, 4.289, 6.906], ["Cu", 4.096, 5.725, 7.148], ["Cu", 2.062, 0.483, 7.401], ["Cu", 0.049, 1.921, 7.786], ["Cu", 4.127, 3.346, 8.01], ["Cu", 2.01, 4.74, 8.269], ["Cu", 6.142, 6.218, 8.524], ["Cu", 4.152, 1.003, 8.723], ["Cu", 2.114, 2.399, 9.225], ["Cu", 6.165, 3.786, 9.439], ["Cu", 4.054, 5.225, 9.602], ["Cu", 2.001, 0.007, 9.779], ["Cu", 0.118, 1.514, 10.49], ["Cu", 4.152, 2.933, 10.646], ["Cu", 1.987, 4.308, 10.823], ["Cu", 6.094, 5.758, 10.923], ["Cu", 4.056, 0.55, 10.999], ["Cu", 1.929, 6.449, 12.126], ["Cu", 4.035, 4.955, 12.126], ["Cu", 6.155, 3.472, 12.126], ["Cu", 2.197, 2.156, 12.126], ["Cu", 4.056, 0.55, 13.253], ["Cu", 6.094, 5.758, 13.328], ["Cu", 1.987, 4.308, 13.428], ["Cu", 4.152, 2.933, 13.605], ["Cu", 0.118, 1.514, 13.761], ["Cu", 2.001, 0.007, 14.472], ["Cu", 4.054, 5.225, 14.649], ["Cu", 6.165, 3.786, 14.813], ["Cu", 2.114, 2.399, 15.026], ["Cu", 4.152, 1.003, 15.528], ["Cu", 6.142, 6.218, 15.727], ["Cu", 2.01, 4.74, 15.982], ["Cu", 4.127, 3.346, 16.241], ["Cu", 0.049, 1.921, 16.465], ["Cu", 2.062, 0.483, 16.85], ["Cu", 4.096, 5.725, 17.103], ["Cu", 6.17, 4.289, 17.345], ["Cu", 2.075, 2.86, 17.609], ["Cu", 4.149, 1.446, 17.936], ["Cu", -0.009, 0.002, 18.185], ["Cu", 2.044, 5.243, 18.469], ["Cu", 4.122, 3.821, 18.743], ["Cu", 0.012, 2.392, 18.999], ["Cu", 2.067, 0.955, 19.301], ["Cu", 4.12, 6.21, 19.571], ["Cu", -0.009, 4.775, 19.838], ["Cu", 2.063, 3.341, 20.114], ["Cu", 4.134, 1.914, 20.399], ["Cu", -0.001, 0.478, 20.668], ["Cu", 2.059, 5.731, 20.949], ["Cu", 4.126, 4.301, 21.226]], "upper_crystal": {"fills_the_heights_above_A": 21.361, "vectors_A": [[6.1932, 0.0, 0.0], [0.0, 6.6894, 0.0], [2.0644, -1.4335, 0.2759]], "atoms_A": [["Cu", 0.0, 0.0, 18.188]]}}, "run_times": ["r²SCAN relaxation between two leads, in our DFT code (116 atoms): 18 s on one H200.", "r²SCAN transmission in our DFT code (174 atoms): 448 s on one H200.", "PBEsol transmission in our DFT code (174 atoms): 326 s on one H200.", "LAK transmission in our DFT code (174 atoms): 969 s on one H200."]}